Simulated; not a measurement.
{"formula": "Rb4Ce3UTe8", "space_group": "R-3m", "property": "magnetic ordering temperature, exchange couplings and magnons", "method": {"name": "r²SCAN+rVV10 fit to collinear orders' energies, with a classical Monte Carlo", "program": "The DFT code and UppASD 6.0.2", "known_error": "Our tests had too few crystals with such spins to give its error."}, "notes": ["The Curie–Weiss temperature is much rougher than an ordering temperature, and can have the wrong sign where couplings compete.", "The remaining notes are on the crystal's structure and ground state.", "r²SCAN leaves the 4f electron of trivalent Ce at the Fermi level, which can make an insulator a metal. A partly filled 4f shell has several states in r²SCAN, and a calculation can end in one that is up to 0.1 eV per atom above the lowest.", "A partly filled 5f shell has several states in r²SCAN, and a calculation can end in one that is up to 0.1 eV per atom above the lowest, with another gap and another ranking of the magnetic orders.", "The ground state's moments on uranium are the spins alone, without the orbital moments that spin–orbit coupling brings. The real moments on uranium, and their order, may be quite different, or they may vanish.", "The ground state's two gaps alone don't show whether spin–orbit coupling has inverted the bands.", "Beside the open 4f shell of trivalent Ce, Eu or Yb, the gap in r²SCAN+rVV10 usually opens at the 4f levels, and was 4 to 8 times too narrow in our tests on five oxides.", "With spin–orbit coupling a gap in r²SCAN+rVV10 is usually too narrow, unless the bands are inverted, so it needn't be nearer the real one than the gap without.", "r²SCAN+rVV10 can choose the wrong magnetic order, or give one to a crystal that really has none."], "caution": "Some of these results are doubtful; see the notes after them.", "values": {"curie_temperature_K": null}, "structure": {"cell": {"a": 9.323, "c": 25.246}, "sites": [["Rb", "3a", 0, 0, 0], ["Rb", "9e", 0.5, 0, 0], ["Ce", "9d", 0.5, 0, 0.5], ["U", "3b", 0, 0, 0.5], ["Te", "6c", 0, 0, 0.2361], ["Te", "18h", 0.1657, 0.8343, 0.5692]], "relaxed_in": "r²SCAN+rVV10", "starting_structure": "a calculated one from the Alexandria database"}, "ground_state": {"method": "r²SCAN+rVV10", "program": "dft", "energy_above_hull_meV_per_atom": 0, "magnetic_order": "ferromagnetic"}, "notes_on_the_results": {"notes": ["Those differ slightly, which adds to the error of any difference between the runs, and can by itself fail a check.", "The fit is too poor for any of the figures below to be given as a value. Such a misfit comes from couplings of more than two spins, from orbitals that are filled differently in different orders, or from longer couplings than could be fitted.", "The couplings are from the energies of collinear orders, with the relaxed crystal held. 19 runs were made, in cells of up to 32 atoms, of which 4 are left out, for moments that changed their sizes or directions. The k-meshes have 18 to 50 points.", "They are fitted to E = −Σ J e·e over pairs of unit vectors, so a positive J favours parallel spins. There are 7 couplings, out to 9.3 Å, which take in those of longer bonds. Of the couplings, 6 are too small to tell from none, and taken as none. The fit has no separate term for 2 bonds within that reach, the shortest at 9.32 Å, so their couplings are either missing or taken in by others. The fit misses the energies by 18 meV per spin, where those energies span 54 meV per spin. The spins are Ce 1.0 and U 3.0 μB, by the orders' net moments. Spin–orbit coupling is left out, and the functional describes the f moments of Ce and U badly, so what follows may be far from the truth.", "The chief couplings in meV, each with the first atom's number of such neighbours: Ce–Ce −4.45 (4 at 4.66 Å).", "All of one atom's couplings add up to: Ce −17.8, U 0.00 meV.", "Cooled in UppASD, the model ends in a spiral or canted state, 10 meV per spin below this order. In that state the Ce–Ce pairs at 4.66 Å that are parallel in this order have a mean cosine of −0.50. The gain is under twice what the fit misses its own energies by, so it doesn't show which state is really lower.", "In a classical Monte Carlo (UppASD) it is disordered even at a twenty-fifth of the 34 K of mean field, so no ordering temperature or magnons are given. The Curie–Weiss temperature is −17 K for these classical spins.", "With the same couplings, quantum spins that all had one S would have mean-field and Curie–Weiss temperatures (S + 1)/S times as large as these classical ones. But the model's moments differ in size, and if the real spins do too, no such factor holds."]}, "run_times": {"this_property": ["r²SCAN+rVV10 single point, 18 runs (spin-polarised): from 1.9 min (32 atoms, 25 k-points) to 2.1 h (32 atoms, 24 k-points) on 16 vCPUs, summing to 9.1 h.", "r²SCAN+rVV10 single point (32 atoms, 18 k-points, spin-polarised): 3.1 min on 16 vCPUs (Intel Xeon).", "UppASD, classical Heisenberg Monte Carlo temperature scan with the model's ground state (4 spins and 6 couplings per cell, supercells of some thousands of spins): 33 s on 16 vCPUs (AMD EPYC).", "Together these used 147 vCPU-hours."]}}